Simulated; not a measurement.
{"property": "cleavage", "host": "CoSi2", "host_structure": "fluorite-type", "plane": "(1 1 1)", "series": ["The cleavage of fluorite-type CoSi2", "The cleavage of fluorite-type crystals on (1 1 1)"], "definition": "The work of separation is the energy to part the crystal at a cut, per unit area, and so is the sum of the two new faces' energies. The rigid one moves the two sides apart with no atom relaxed, and the traction is its slope with the opening. The cut is the one with the lowest relaxed work that was found in the plane's own cell, and the lowest work also counts any wider cell that was searched. Griffith's toughness is the stress intensity at which a sharp mode-I crack on this plane releases the lowest work, by anisotropic elasticity in plane strain. It is given as a range over the directions of the crack's front. It leaves out lattice trapping and plastic flow, so a ductile metal's real toughness is far higher. The z axis is the plane's normal, so a slab's upper face is (1 1 1).", "method": "r²SCAN in VASP 6.6.1 (a patched build), on 15 atoms that are 15.3 Å thick, in a cell of 3.76 × 3.76 Å at 60°, with about 12.5 Å of vacuum once they're apart. The learned potential PET-MAD ranked 5 cuts of the plane's own cell, and searched the lowest for other forms, in 40 relaxations from shakes and bursts of heat. It searched 1 doubled cell and the 2×2 one likewise, for reconstructions and stepped cuts, in 958 more. r²SCAN then relaxed the starts that are listed, and every value and structure here is DFT's. No atom was added or removed, and a reconstruction of a longer period would be missed. Proposed forms in which a layer peels off were left out, since in a metastable crystal they begin another phase. So were clean faces on which the search's heat or hard shakes had put an atom on another element's site, or sunk one metal below another, which takes diffusion. The slab's middle, with 3 of its atoms, was held as in the crystal. The rest was relaxed on 64 k-points, and the energy is on 169 k-points, with Methfessel–Paxton smearing of 0.2 eV and, where its faces differ, a dipole correction. A relaxation had that only if the slab has a gap and its two vacuum levels differ by over 1 eV. The closed cell has the same points in the plane, and its cut was opened by lengthening its third vector, with fewer points along that as it opens, which can move the curve's tail by up to 3% of the work. All values are from plane waves to 600 eV and the PAW datasets Co_sv_GW and Si. Stresses were corrected for the basis's Pulay stress. Moments, parallel on each face, were tried on any d elements among the atoms that lose bonds. A magnetic state is given if it's over 4 meV lower, so where moments are just setting in, a traction can be too high by a few per cent of the peak. PBEsol, RPBE and r²SCAN+rVV10 repeated the key energies, and the traction at r²SCAN's peak, as single points on its structures, strained to their own lattices, but for r²SCAN+rVV10, which is on r²SCAN's. The other functionals had the starting moments of r²SCAN's magnetic states, and tried no others. Bader's charges are from critic2. Neighbours are listed out to 2.81 Å, or to 1.22 times the nearest one's distance if that is more, and gaps are those on the k-mesh. There is no spin–orbit coupling, zero-point motion or temperature.", "known_errors": "The main method missed its check against published measurements, most of them taken from abstracts or at second hand: Griffith's toughness was off by 64% (1.3 MPa√m) at the median of 12 measured planes of metallic crystals, and too low in 9, as plastic flow adds to the real one, and the order was right in 60% of the pairs whose measurements differ by over 30%. The plane of lowest toughness was one that is seen to cleave most readily in 36 of 47 crystals. In a sample of planes, a finer k-mesh or a thicker slab moved the work by under 1%, but by 3% where a face reconstructs deeply. Single points in a second code, our DFT code, on the same structures gave most works within 2%, and all within about 4%. With dispersion a slab still attracts its images: twice the vacuum raised such functionals' works by up to 0.013 J/m², which is 3% of a layered crystal's. A harder search of the wider cells was then added wherever a wider form competes, except in metallic elements, but such a plane may have a still lower one. The traction is that of the cut of the lowest rigid work, and on the learned potential another cut's peak is over 10% lower in 4% of planes.", "rigid_work_of_separation_J_per_m2": {"r2SCAN": 3.46, "PBEsol": 3.52, "RPBE": 2.71, "r2SCAN+rVV10": 3.95}, "relaxed_work_of_separation_J_per_m2": {"r2SCAN": 3.35, "PBEsol": 3.42, "RPBE": 2.62, "r2SCAN+rVV10": 3.84}, "agreement_on_the_lowest_work": "The methods span 1.22 J/m², or 37% of their mean size.", "peak_traction_GPa": {"r2SCAN": 31.5, "PBEsol": 30.2, "RPBE": 26.3, "r2SCAN+rVV10": 32.4}, "agreement_on_the_traction": "The methods span 6.1 GPa, or 20% of their mean size.", "opening_at_the_peak_r2SCAN_ang": 0.45, "Griffith_toughness_r2SCAN_MPa_sqrt_m": [0.89, 0.9], "stiffness_along_the_normal_r2SCAN_GPa": 336, "cut": {"bonds_broken_in_the_cell": "2 Co–Si of 2.30 Å, 3 Si–Si of 2.66 Å", "outermost_atoms": "1 Si on both faces", "gap_between_its_atomic_planes_ang": 1.53, "bonds_broken_per_nm2": 40.9, "rigid_work_per_broken_bond_r2SCAN_eV": 0.53}, "perfect_crystal_r2SCAN": {"space_group": "Fm-3m (225)", "conventional_cell_to_which_the_indices_refer": {"a_ang": 5.313}, "atoms": [{"element": "Si", "neighbours_ang": "4 Co at 2.300, 6 Si at 2.656", "bader_charge_e": 0.62}, {"element": "Co", "neighbours_ang": "8 Si at 2.300", "bader_charge_e": -1.23}]}, "rigid_opening_r2SCAN": {"columns": ["opening_ang", "energy_J_per_m2", "traction_GPa"], "rows": ["0 | 0.0 | -0.1", "0.15 | 0.166 | 20.1", "0.3 | 0.543 | 29.0", "0.45 | 1.004 | 31.5", "0.6 | 1.466 | 30.0", "0.8 | 2.018 | 25.1", "1.05 | 2.556 | 18.1", "1.4 | 3.0 | 8.17", "1.9 | 3.231 | 2.68", "2.6 | 3.357 | 1.37", "3.6 | 3.435 | 0.42", "apart | 3.464 | –"]}, "starts_on_the_coarser_mesh_r2SCAN": [{"start": "the rigid cut", "work_J_per_m2": 3.35, "ended": "as the one given"}, {"start": "a shake of the best", "work_J_per_m2": 3.35}], "relaxed_slab_r2SCAN": {"work_function_eV": 5.26, "outermost_atoms_of_either_face": [{"element": "Si", "depth_ang": 0.0, "moved_outwards_ang": -0.12, "moved_sideways_ang": 0.0, "neighbours_ang": "3 Co at 2.263, 3 Si at 2.592", "bader_charge_e": 0.43}, {"element": "Co", "depth_ang": 0.65, "moved_outwards_ang": 0.0, "moved_sideways_ang": 0.0, "neighbours_ang": "3 Si at 2.263, 1 Si at 2.284, 3 Si at 2.302", "bader_charge_e": -1.09}, {"element": "Si", "depth_ang": 1.42, "moved_outwards_ang": 0.0, "moved_sideways_ang": 0.0, "neighbours_ang": "4 Co at 2.302, 3 Si at 2.592, 3 Si at 2.644", "bader_charge_e": 0.62}], "structure": {"cell_ang": [[3.757, 0.0, 0.0], [1.878, 3.253, 0.0], [0.0, 0.0, 26.3]], "atoms_ang": ["Si 0.000 0.000 6.370", "Co 1.878 1.084 7.017", "Si -1.878 -1.084 7.789", "Si 1.878 1.084 9.301", "Co 3.757 2.169 10.090", "Si 0.000 0.000 10.848", "Si 3.757 2.169 12.385", "Co 5.635 3.253 13.151", "Si 1.878 1.084 13.918", "Si 5.635 3.253 15.455", "Co 7.513 4.338 16.213", "Si 3.757 2.169 17.002", "Si 7.513 4.338 18.514", "Co 9.392 5.422 19.286", "Si 5.635 3.253 19.933"]}}, "run_times": ["r²SCAN relaxation of the crystal, in VASP (3 atoms): 308 s on 16 vCPUs (AMD EPYC).", "a search of cuts and their faces on the learned potential PET-MAD (15 atoms): 106 s on 16 vCPUs (AMD EPYC).", "r²SCAN relaxation of a slab, in VASP (15 atoms): 257 s on 16 vCPUs (AMD EPYC).", "r²SCAN trial of moments, in VASP (15 atoms): 326 s on 16 vCPUs (AMD EPYC).", "r²SCAN relaxation of a slab, from a shake, in VASP (15 atoms): 1,282 s on 16 vCPUs (AMD EPYC).", "r²SCAN single point of the closed cell, in VASP (15 atoms): 172 s on 16 vCPUs (Intel Xeon).", "r²SCAN single point of a slab, in VASP, 2 runs (15 atoms): 306 to 681 s each on 16 vCPUs (AMD EPYC).", "r²SCAN single point of a partly opened cut, in VASP, 10 runs (15 atoms): 189 to 361 s each on 16 vCPUs (AMD EPYC, Intel Xeon).", "PBEsol relaxation of the crystal, in VASP (3 atoms): 21 s on 16 vCPUs (AMD EPYC).", "PBEsol single point of the closed cell, in VASP (15 atoms): 111 s on 16 vCPUs (AMD EPYC).", "PBEsol single point of a slab, in VASP, 2 runs (15 atoms): 118 to 136 s each on 16 vCPUs (AMD EPYC).", "PBEsol single point of a partly opened cut, in VASP (15 atoms): 136 s on 16 vCPUs (AMD EPYC).", "RPBE relaxation of the crystal, in VASP (3 atoms): 29 s on 16 vCPUs (AMD EPYC).", "RPBE single point of the closed cell, in VASP (15 atoms): 117 s on 16 vCPUs (AMD EPYC).", "RPBE single point of a slab, in VASP, 2 runs (15 atoms): 122 to 136 s each on 16 vCPUs (AMD EPYC).", "RPBE single point of a partly opened cut, in VASP (15 atoms): 140 s on 16 vCPUs (AMD EPYC).", "r²SCAN+rVV10 single point of the closed cell, in VASP (15 atoms): 375 s on 16 vCPUs (AMD EPYC).", "r²SCAN+rVV10 single point of a slab, in VASP, 2 runs (15 atoms): 283 to 390 s each on 16 vCPUs (AMD EPYC, Intel Xeon).", "r²SCAN+rVV10 single point of a partly opened cut, in VASP (15 atoms): 391 s on 16 vCPUs (Intel Xeon).", "a search of faces in a wider cell on the learned potential PET-MAD, 4 runs (30 to 60 atoms): 349 to 2,999 s each on 16 vCPUs (AMD EPYC).", "r²SCAN phonons and stiffness of the unstrained crystal, in VASP (24 atoms): 2,444 s on 32 vCPUs (AMD EPYC)."]}